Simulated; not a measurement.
{"formula": "TaRuRhPd", "space_group": "Pmmm", "property": "Mössbauer parameters", "of": {"nucleus": "99Ru"}, "method": {"name": "r²SCAN", "program": "dft", "known_error": "In our tests its isomer shifts missed 11 measured ones by 0.06 mm/s on average, of a range of 1.9."}, "notes": ["The parameters are for atoms at rest. Velocities are for the γ ray of 89.4 keV. The coupling is eQVzz, for the excited level's tabulated quadrupole moment Q of +231 mb (Stone, IAEA, INDC(NDS)-0833, 2021).", "The isomer shift is against Ru metal, from the density at the nucleus by a straight line that is fitted to the measured shifts of 11 sites. Four of those are complex ions, which we calculated in salts of our own choice. We haven't compared this nucleus's calculated couplings with measured ones.", "Spin–orbit coupling is left out, which can move the gradients at and beside Ta. In our tests it moved some heavy elements' by next to nothing, and Bi's in Bi₂Se₃ by over half."], "values": {"sites": {"Ru": {"isomer_shift_mm_per_s": -0.12, "quadrupole_coupling_mm_per_s": -0.31, "Vzz_1e21_V_per_m2": -3.98, "asymmetry": 0.5, "Vzz_axis": "along c"}}}, "structure": {"cell": {"a": 3.771, "b": 3.893, "c": 3.99}, "sites": [["Ta", "1a", 0, 0, 0], ["Ru", "1f", 0.5, 0.5, 0], ["Rh", "1d", 0.5, 0, 0.5], ["Pd", "1g", 0, 0.5, 0.5]], "relaxed_in": "r²SCAN", "starting_structure": "a calculated one from the Alexandria database"}, "ground_state": {"method": "r²SCAN", "program": "dft", "energy_above_hull_meV_per_atom": 50, "magnetic_order": "none"}, "notes_on_the_results": {"notes": ["By Löwdin's projections, Ru's d orbitals hold 7.36 electrons, and dxy + dx²−y² − (dxz + dyz)/2 − dz² is +0.04, with z along the axis of Vzz. These counts move charge from anions to cations, so they compare only between sites with like neighbours, and to about 0.03 electron. A positive imbalance makes Vzz more positive, but uneven p orbitals, which aren't counted, often outweigh it."]}, "run_times": {"this_property": ["r²SCAN single point with electric field gradients, 2 runs (4 atoms): 15 s (6,720 k-points) and 24 s (16,800 k-points) on 16 vCPUs (AMD EPYC).", "r²SCAN single point (4 atoms, 3,456 k-points): 32 s on 4 vCPUs (AMD EPYC).", "Together these used 13 vCPU-minutes."]}}